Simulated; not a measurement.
{"formula": "Ra2AlAmO5", "space_group": "P2_1", "property": "orbital make-up of the electronic states", "method": {"name": "r²SCAN, with Löwdin's projections of the states", "program": "our DFT code", "known_error": "In our tests on 61 crystals, our DFT code and VASP agreed within 0.05 eV on a centre and 1 point on a share nine times in ten, but another choice of orbitals often changes a share by 10 to 60% of itself, and typically moves a centre by 0.1 eV, or by 0.3 for an early metal's d and 0.7 for a metal's p."}, "notes": ["Our DFT code projects the states on free atoms' orbitals, made orthogonal by Löwdin's method, and our own script averages over energy, so counts and shares are approximate.", "A shell's centre is the mean energy of the middle 80% of its filled states, over all its element's atoms, and its marks are the means around their 10% and 90% points. Its count includes its share of the bonds, so a formally empty shell has one too.", "What a shell has below the lowest energy that is counted, as in the 2s bands of N, O and F, is left out, so its count can be short.", "Energies are from the valence-band top, and states are counted down to −12 eV. A shell may have gaps between its marks, so its centre is a mean and needn't be a level. Weight in a distant band can pull a mark far out, and the centre too.", "In reality the 5f states of Am are much changed by spin–orbit coupling and by correlation, which are left out, so their figures are only a rough guide.", "The shares of the highest filled and the lowest empty state are means over any states that are degenerate with them. Those within 0.3 eV can differ, since a flatter band nearby can outweigh that state.", "The rest of the states lies in shells that aren't named, such as most elements' outer s, or in no orbital, as between the atoms. Most metals' empty p shells aren't projected on, so their neighbours' counts and shares take in part of that weight.", "The empty d shell of Ra is projected on for the shares, and not for the counts.", "The d shells of Ra and Am are wide enough to take in part of the neighbours' states, so their weight in the filled states can be too high.", "The remaining notes are on the crystal's structure and ground state.", "Nearly all the compounds of Am and Ra from which the hull is built are copies of like elements' compounds, so a missing competing phase is likelier than usual.", "A partly filled 5f shell has several states in r²SCAN, and a calculation can end in one that is up to 0.1 eV per atom above the lowest, with another gap and another ranking of the magnetic orders. In our tests against measurement, r²SCAN bound trivalent americium too weakly, by about 0.8 eV for each Am atom, and tetravalent by 0.4. So it can make americium divalent where it really isn't.", "The ground state's moments on americium are the spins alone, without the orbital moments that spin–orbit coupling brings. In trivalent americium, the usual kind, the orbital moment cancels the spin, so americium may really have no moment.", "r²SCAN puts the filled 5f levels of americium too high and the empty ones too low, so the real gap may be much wider than r²SCAN's, as it was by 1.5 to 2 eV in our tests of three dioxides.", "The ground state's two gaps alone don't show whether spin–orbit coupling has inverted the bands.", "With spin–orbit coupling a gap in r²SCAN is usually too narrow, unless the bands are inverted, so it needn't be nearer the real one than the gap without.", "r²SCAN can choose the wrong magnetic order, or give one to a crystal that really has none."], "caution": "The crystal's structure or ground state is in some doubt; see the notes after the results.", "values": {"filled_shells": {"Al 3p": {"electrons_per_atom": 0.7, "centre_eV": -4.93, "lower_mark_eV": -6.4, "upper_mark_eV": -3.7}, "Am 6d": {"electrons_per_atom": 1.3, "centre_eV": -4.53, "lower_mark_eV": -7.4, "upper_mark_eV": -3.4}, "Am 5f": {"electrons_per_atom": 6.3, "centre_eV": -0.73, "lower_mark_eV": -2.9, "upper_mark_eV": -0.1}, "O 2p": {"electrons_per_atom": 5.1, "centre_eV": -3.96, "lower_mark_eV": -5.6, "upper_mark_eV": -3.0}}, "shares_within_0.3_eV_of_the_valence_band_top_percent": {"Am 5f": 89, "O 2p": 7, "Ra 6d": 1, "the rest": 2}, "shares_within_0.3_eV_of_the_conduction_band_bottom_percent": {"Am 5f": 80, "O 2p": 14, "Ra 6d": 2, "Am 6d": 1, "the rest": 3}, "shares_of_the_highest_filled_state_percent": {"Am 5f": 90, "O 2p": 7, "Ra 6d": 1, "the rest": 2}, "shares_of_the_lowest_empty_state_percent": {"Am 5f": 80, "O 2p": 12, "Ra 6d": 4, "Am 6d": 1, "the rest": 4}, "other_spins_edge_below_the_valence_band_top_eV": 2.72, "other_spins_edge_above_the_conduction_band_bottom_eV": 0.82, "top_and_bottom_have_opposite_spins": false}, "structure": {"cell": {"a": 7.433, "b": 6.173, "c": 7.628, "beta": 116.93}, "sites": [["Ra", "2a", 0.1236, -0.0008, 0.3844], ["Ra", "2a", 0.3313, 0.5, 0.1318], ["Al", "2a", 0.1661, 0.9973, 0.8389], ["Am", "2a", 0.3937, 0.4999, 0.6478], ["O", "2a", 0.0952, 0.4973, 0.327], ["O", "2a", 0.2367, -0.0045, 0.0928], ["O", "2a", 0.2664, 0.763, 0.7762], ["O", "2a", 0.2672, 0.2296, 0.7783], ["O", "2a", 0.5005, 0.7559, 0.4957]], "relaxed_in": "r²SCAN", "starting_structure": "a guess, made by putting other elements into another crystal's structure, with its cell estimated from like compounds, by learned potentials and a fit to DFT's volumes"}, "ground_state": {"method": "r²SCAN", "program": "our DFT code", "energy_above_hull_meV_per_atom": 0, "magnetic_order": "ferromagnetic", "kind_of_order_is_decided_in_this_method": false}, "notes_on_the_results": {"notes": ["The remaining notes are on the crystal's structure and ground state.", "The crystal's relaxation moved far from the starting structure.", "The magnetic order is undecided, since the lowest states are too close to rank with confidence."]}, "run_times": {"this_property": ["Our DFT code, r²SCAN single point with density of states, 2 runs (18 atoms, 5×5×5 k-mesh, 648-point k-mesh for the density of states, spin-polarised): 2.6 to 3.0 min each on 16 vCPUs (AMD EPYC).", "Of these, the runs added for the analysis of the shells (methods run: r²SCAN) used 49 vCPU-minutes.", "Of these, the runs added for the analysis of the band edges (methods run: r²SCAN) used 41 vCPU-minutes.", "A calculation may also rest on runs that weren't added for it."]}}